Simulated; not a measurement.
{"formula": "ScCu6Al", "space_group": "Pm-3", "property": "orbital make-up of the electronic states", "method": {"name": "r²SCAN, with Löwdin's projections of the states", "program": "our DFT code", "known_error": "In our tests on 61 crystals, our DFT code and VASP agreed within 0.05 eV on a centre and 1 point on a share nine times in ten, but another choice of orbitals often changes a share by 10 to 60% of itself, and typically moves a centre by 0.1 eV, or by 0.3 for an early metal's d and 0.7 for a metal's p."}, "notes": ["Our DFT code projects the states on free atoms' orbitals, made orthogonal by Löwdin's method, and our own script averages over energy, so counts and shares are approximate.", "A shell's centre is the mean energy of the middle 80% of its filled states, over all its element's atoms, and its marks are the means around their 10% and 90% points. Its count includes its share of the bonds, so a formally empty shell has one too.", "Energies are from the Fermi level, and states are counted down to −12 eV, or −17 for Sc 3d and Al 3p. A shell may have gaps between its marks, so its centre is a mean and needn't be a level. Weight in a distant band can pull a mark far out, and the centre too.", "Densities of states are of both spins, and are converged to about 5%, except beside narrow peaks and in dips. Those at the Fermi level are averaged over about 0.1 eV, so beside a steep edge they take in its tail.", "The d shell of Sc is wide enough to take in part of the neighbours' states, so its weight in the filled states and at the Fermi level can be too high."], "caution": "Some of these results are doubtful; see the notes after them.", "structure": {"cell": {"a": 4.71}, "sites": [["Sc", "1a", 0, 0, 0], ["Cu", "6f", 0.2548, 0, 0.5], ["Al", "1b", 0.5, 0.5, 0.5]], "relaxed_in": "r²SCAN", "starting_structure": "a calculated one from the Alexandria database"}, "values": {"filled_shells": {"Sc 3d": {"electrons_per_atom": 2.2, "centre_eV": -2.57, "lower_mark_eV": -5.1, "upper_mark_eV": -0.4}, "Cu 3d": {"electrons_per_atom": 9.7, "centre_eV": -3.32, "lower_mark_eV": -4.5, "upper_mark_eV": -2.3}, "Al 3p": {"electrons_per_atom": 2.8, "centre_eV": -3.96, "lower_mark_eV": -6.6, "upper_mark_eV": -0.7}}, "states_at_the_fermi_level_per_eV_per_atom": 0.21, "mean_states_per_eV_per_atom_in_ranges_from_the_fermi_level": {"−1.5 to 0 eV": 0.38, "−0.3 to 0 eV": 0.34, "0 to 0.3 eV": 0.13, "0 to 1.5 eV": 0.17}, "shares_at_the_fermi_level_percent": {"Sc 3d": 19, "Cu 3d": 15, "Al 3p": 12, "the rest": 54}, "states_at_the_fermi_level_per_eV_per_atom_of_its_element": {"Sc 3d": 0.31, "Cu 3d": 0.042, "Al 3p": 0.21}}, "ground_state": {"method": "r²SCAN", "program": "our DFT code", "energy_above_hull_meV_per_atom": 106, "magnetic_order": "none"}, "notes_on_the_results": {"notes": ["Within 1.5 eV of the Fermi level the density of states, per eV and atom and averaged over about 0.1 eV, is highest (0.46) at −1.45 eV. Within 1.5 eV of the Fermi level it is lowest (0.065) at +0.50 eV.", "The rest of the states lies in shells that aren't named, such as most elements' outer s, or in no orbital, as between the atoms. At the Fermi level it is so large that the named shells are a poor description. Most metals' empty p shells aren't projected on, so their neighbours' counts and shares take in part of that weight."]}, "run_times": {"this_property": ["Our DFT code, r²SCAN single point with density of states (8 atoms, 8×8×8 k-mesh, 14×14×14 k-mesh for the density of states): 34 s on 4 vCPUs (Intel Xeon)."]}}